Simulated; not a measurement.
{"series": "The ions of Ti(OMe)3X, in the gas", "what_changes": "the ligand X", "about": "These values are gathered from the members' own records, and the series may have further members that aren't given here. A pair of members is compared in the methods that have both. The methods disagree on it if two put it in opposite orders, each by more than any stated margin, and it's otherwise too close to tell if one is within that margin. Signs are counted likewise. A percentage is null where the mean size is within the margin. Agreement between methods doesn't show that they're right.", "quantities": [{"quantity": "the vertical ionisation energy, in eV", "methods_and_checks": ["Single points in PySCF, in a triple-zeta basis with diffuse functions (quadruple zeta for CCSD(T)), on ωB97X-D3(BJ) structures, with a shared spin–orbit shift and, unless the value is vertical, zero-point energy. A member may never have been made. The check that follows covers only the members that are marked as within it. On 24 measured vertical ionisation energies of transition metals' compounds (d⁰ and d¹⁰ halides and oxides, metallocenes and two carbonyls), ωB97M-V is off by a mean of 0.22 eV (2.3%), which passes the limit of 5% that was set beforehand, as do its trends."], "members": [{"member": "TiCp(OMe)3 (X = Cp)", "ωB97M-V": 8.69, "PBE0-D3(BJ)": 8.37, "r²SCAN-D4": 8.13, "B2GP-PLYP-D3(BJ)": 8.55}, {"member": "Ti(C5Me5)(OMe)3 (X = C5Me5, pentamethylcyclopentadienyl)", "ωB97M-V": 7.76, "PBE0-D3(BJ)": 7.58, "r²SCAN-D4": 7.37, "B2GP-PLYP-D3(BJ)": 7.73}, {"member": "Ti(iPr)(OMe)3 (X = iPr, isopropyl)", "ωB97M-V": 8.2, "PBE0-D3(BJ)": 7.98, "r²SCAN-D4": 7.76, "B2GP-PLYP-D3(BJ)": 8.0}, {"member": "Ti(tBu)(OMe)3 (X = tBu, tert-butyl)", "ωB97M-V": 7.92, "PBE0-D3(BJ)": 7.71, "r²SCAN-D4": 7.49, "B2GP-PLYP-D3(BJ)": 7.75}, {"member": "Ti(CF3)(OMe)3 (X = CF3, trifluoromethyl)", "ωB97M-V": 10.11, "PBE0-D3(BJ)": 9.8, "r²SCAN-D4": 9.31, "B2GP-PLYP-D3(BJ)": 9.9}, {"member": "Ti(vinyl)(OMe)3 (X = vinyl, vinyl)", "ωB97M-V": 9.25, "PBE0-D3(BJ)": 9.03, "r²SCAN-D4": 8.73, "B2GP-PLYP-D3(BJ)": 9.21}, {"member": "TiPh(OMe)3 (X = Ph)", "ωB97M-V": 8.52, "PBE0-D3(BJ)": 8.4, "r²SCAN-D4": 8.22, "B2GP-PLYP-D3(BJ)": 8.53}, {"member": "Ti(SiH3)(OMe)3 (X = SiH3, silyl)", "ωB97M-V": 8.58, "PBE0-D3(BJ)": 8.33, "r²SCAN-D4": 8.16, "B2GP-PLYP-D3(BJ)": 8.31}, {"member": "Ti(SiMe3)(OMe)3 (X = SiMe3, trimethylsilyl)", "ωB97M-V": 7.65, "PBE0-D3(BJ)": 7.38, "r²SCAN-D4": 7.19, "B2GP-PLYP-D3(BJ)": 7.45}, {"member": "TiCl(OMe)3 (X = Cl)", "ωB97M-V": 10.34, "PBE0-D3(BJ)": 9.85, "r²SCAN-D4": 9.46, "B2GP-PLYP-D3(BJ)": 10.38}, {"member": "Ti(NCO)(OMe)3 (X = NCO, isocyanato)", "ωB97M-V": 10.0, "PBE0-D3(BJ)": 9.6, "r²SCAN-D4": 9.2, "B2GP-PLYP-D3(BJ)": 10.01}, {"member": "Ti(NHMe)(OMe)3 (X = NHMe, methylamido)", "ωB97M-V": 8.48, "PBE0-D3(BJ)": 8.25, "r²SCAN-D4": 8.03, "B2GP-PLYP-D3(BJ)": 8.38}, {"member": "Ti(NHtBu)(OMe)3 (X = NHtBu, tert-butylamido)", "ωB97M-V": 8.24, "PBE0-D3(BJ)": 8.0, "r²SCAN-D4": 7.82, "B2GP-PLYP-D3(BJ)": 8.16}, {"member": "Ti(OMe)4 (X = OMe, methoxo)", "ωB97M-V": 9.78, "PBE0-D3(BJ)": 9.29, "r²SCAN-D4": 8.82, "B2GP-PLYP-D3(BJ)": 9.72, "CCSD(T)": 9.82}, {"member": "Ti(OMe)3(OSiMe3) (X = OSiMe3, trimethylsiloxo)", "ωB97M-V": 9.66, "PBE0-D3(BJ)": 9.09, "r²SCAN-D4": 8.66, "B2GP-PLYP-D3(BJ)": 9.55}, {"member": "Ti(OMe)3(SMe) (X = SMe, methanethiolato)", "ωB97M-V": 8.32, "PBE0-D3(BJ)": 8.17, "r²SCAN-D4": 8.05, "B2GP-PLYP-D3(BJ)": 8.2}], "agreement": {"margin": 0.05, "all methods": {"on_each_member's_sign": {"agree": 16, "disagree": 0}, "on_each_pair's_order": {"agree": 108, "disagree": 5, "too_close_to_tell": 7}}, "PBE0-D3(BJ) against ωB97M-V": {"on_each_member's_sign": {"agree": 16, "disagree": 0}, "on_each_pair's_order": {"agree": 114, "disagree": 1, "too_close_to_tell": 5}, "mean_difference": -0.292, "mean_absolute_difference_as_percent_of_the_mean_size": 3.3, "mean_absolute_difference_in_changes_between_members_as_percent_of_their_mean_size": 14.3}, "r²SCAN-D4 against ωB97M-V": {"on_each_member's_sign": {"agree": 16, "disagree": 0}, "on_each_pair's_order": {"agree": 113, "disagree": 3, "too_close_to_tell": 4}, "mean_difference": -0.569, "mean_absolute_difference_as_percent_of_the_mean_size": 6.4, "mean_absolute_difference_in_changes_between_members_as_percent_of_their_mean_size": 25.9}, "B2GP-PLYP-D3(BJ) against ωB97M-V": {"on_each_member's_sign": {"agree": 16, "disagree": 0}, "on_each_pair's_order": {"agree": 112, "disagree": 3, "too_close_to_tell": 5}, "mean_difference": -0.104, "mean_absolute_difference_as_percent_of_the_mean_size": 1.3, "mean_absolute_difference_in_changes_between_members_as_percent_of_their_mean_size": 10.4}}}, {"quantity": "the adiabatic ionisation energy, in eV", "methods_and_checks": ["Single points in PySCF, in a triple-zeta basis with diffuse functions (quadruple zeta for CCSD(T)), on ωB97X-D3(BJ) structures, with a shared spin–orbit shift and, unless the value is vertical, zero-point energy. A member may never have been made. Each ion has the lowest form that any start reached. Other isomers weren't searched for, and may lie lower. The check that follows covers only the members that are marked as within it. On 23 measured adiabatic ionisation energies of transition metals' compounds (small oxides, carbonyls, Cp compounds and three monofluorides), ωB97M-V is off by a mean of 0.22 eV (2.9%), which passes the limit of 5% that was set beforehand, as do its trends."], "members": [{"member": "TiCp(OMe)3 (X = Cp)", "ωB97M-V": 7.95, "PBE0-D3(BJ)": 7.84, "r²SCAN-D4": 7.72, "B2GP-PLYP-D3(BJ)": 7.88}, {"member": "Ti(C5Me5)(OMe)3 (X = C5Me5, pentamethylcyclopentadienyl)", "ωB97M-V": 7.06, "PBE0-D3(BJ)": 6.91, "r²SCAN-D4": 6.78, "B2GP-PLYP-D3(BJ)": 7.05}, {"member": "Ti(iPr)(OMe)3 (X = iPr, isopropyl)", "ωB97M-V": 7.33, "PBE0-D3(BJ)": 7.15, "r²SCAN-D4": 6.99, "B2GP-PLYP-D3(BJ)": 7.17}, {"member": "Ti(tBu)(OMe)3 (X = tBu, tert-butyl)", "ωB97M-V": 7.09, "PBE0-D3(BJ)": 6.9, "r²SCAN-D4": 6.74, "B2GP-PLYP-D3(BJ)": 6.95}, {"member": "Ti(CF3)(OMe)3 (X = CF3, trifluoromethyl)", "ωB97M-V": 8.89, "PBE0-D3(BJ)": 8.64, "r²SCAN-D4": 8.54, "B2GP-PLYP-D3(BJ)": 8.69}, {"member": "Ti(vinyl)(OMe)3 (X = vinyl, vinyl)", "ωB97M-V": 8.1, "PBE0-D3(BJ)": 7.95, "r²SCAN-D4": 7.8, "B2GP-PLYP-D3(BJ)": 7.92}, {"member": "TiPh(OMe)3 (X = Ph)", "ωB97M-V": 7.94, "PBE0-D3(BJ)": 7.77, "r²SCAN-D4": 7.6, "B2GP-PLYP-D3(BJ)": 7.75}, {"member": "Ti(SiH3)(OMe)3 (X = SiH3, silyl)", "note": "Ti(SiH3)(OMe)3⁺ has 1 new Si–O contact at a bonding distance (1.73 Å). So this value isn't comparable with an intact ion's.", "ωB97M-V": 6.14, "PBE0-D3(BJ)": 6.36, "r²SCAN-D4": 6.53, "B2GP-PLYP-D3(BJ)": 6.3}, {"member": "Ti(SiMe3)(OMe)3 (X = SiMe3, trimethylsilyl)", "note": "Ti(SiMe3)(OMe)3⁺ has 1 new Si–O contact at a bonding distance (1.71 Å). So this value isn't comparable with an intact ion's.", "ωB97M-V": 5.22, "PBE0-D3(BJ)": 5.42, "r²SCAN-D4": 5.59, "B2GP-PLYP-D3(BJ)": 5.44}, {"member": "TiCl(OMe)3 (X = Cl)", "ωB97M-V": 9.38, "PBE0-D3(BJ)": 9.22, "r²SCAN-D4": 9.11, "B2GP-PLYP-D3(BJ)": 9.37}, {"member": "Ti(NCO)(OMe)3 (X = NCO, isocyanato)", "ωB97M-V": 9.35, "PBE0-D3(BJ)": 9.18, "r²SCAN-D4": 9.05, "B2GP-PLYP-D3(BJ)": 9.35}, {"member": "Ti(NHMe)(OMe)3 (X = NHMe, methylamido)", "ωB97M-V": 7.48, "PBE0-D3(BJ)": 7.35, "r²SCAN-D4": 7.26, "B2GP-PLYP-D3(BJ)": 7.37}, {"member": "Ti(NHtBu)(OMe)3 (X = NHtBu, tert-butylamido)", "ωB97M-V": 7.37, "PBE0-D3(BJ)": 7.21, "r²SCAN-D4": 7.13, "B2GP-PLYP-D3(BJ)": 7.27}, {"member": "Ti(OMe)4 (X = OMe, methoxo)", "ωB97M-V": 8.85, "PBE0-D3(BJ)": 8.69, "r²SCAN-D4": 8.56, "B2GP-PLYP-D3(BJ)": 8.82, "CCSD(T)": 8.92}, {"member": "Ti(OMe)3(OSiMe3) (X = OSiMe3, trimethylsiloxo)", "ωB97M-V": 8.71, "PBE0-D3(BJ)": 8.55, "r²SCAN-D4": 8.41, "B2GP-PLYP-D3(BJ)": 8.62}, {"member": "Ti(OMe)3(SMe) (X = SMe, methanethiolato)", "ωB97M-V": 7.78, "PBE0-D3(BJ)": 7.68, "r²SCAN-D4": 7.65, "B2GP-PLYP-D3(BJ)": 7.66}], "agreement": {"margin": 0.05, "all methods": {"on_each_member's_sign": {"agree": 16, "disagree": 0}, "on_each_pair's_order": {"agree": 113, "disagree": 0, "too_close_to_tell": 7}}, "PBE0-D3(BJ) against ωB97M-V": {"on_each_member's_sign": {"agree": 16, "disagree": 0}, "on_each_pair's_order": {"agree": 115, "disagree": 0, "too_close_to_tell": 5}, "mean_difference": -0.114, "mean_absolute_difference_as_percent_of_the_mean_size": 2.1, "mean_absolute_difference_in_changes_between_members_as_percent_of_their_mean_size": 9.0}, "r²SCAN-D4 against ωB97M-V": {"on_each_member's_sign": {"agree": 16, "disagree": 0}, "on_each_pair's_order": {"agree": 114, "disagree": 0, "too_close_to_tell": 6}, "mean_difference": -0.199, "mean_absolute_difference_as_percent_of_the_mean_size": 3.8, "mean_absolute_difference_in_changes_between_members_as_percent_of_their_mean_size": 16.0}, "B2GP-PLYP-D3(BJ) against ωB97M-V": {"on_each_member's_sign": {"agree": 16, "disagree": 0}, "on_each_pair's_order": {"agree": 114, "disagree": 0, "too_close_to_tell": 6}, "mean_difference": -0.0644, "mean_absolute_difference_as_percent_of_the_mean_size": 1.4, "mean_absolute_difference_in_changes_between_members_as_percent_of_their_mean_size": 10.1}}}, {"quantity": "the adiabatic electron affinity, in eV", "methods_and_checks": ["Single points in PySCF, in a triple-zeta basis with diffuse functions (quadruple zeta for CCSD(T)), on ωB97X-D3(BJ) structures, with a shared spin–orbit shift and, unless the value is vertical, zero-point energy. A member may never have been made. Each ion has the lowest form that any start reached. Other isomers weren't searched for, and may lie lower. The check that follows covers only the members that are marked as within it. On 36 measured adiabatic electron affinities of transition metals' compounds (mostly oxides and carbonyls, with only two halides), ωB97M-V is off by a mean of 0.20 eV (9.8%), which passes the limit of 12% that was set beforehand, as do its trends."], "members": [{"member": "TiCp(OMe)3 (X = Cp)", "ωB97M-V": 0.7, "PBE0-D3(BJ)": 0.49, "r²SCAN-D4": 0.27, "B2GP-PLYP-D3(BJ)": 0.29}, {"member": "Ti(C5Me5)(OMe)3 (X = C5Me5, pentamethylcyclopentadienyl)", "ωB97M-V": 0.57, "PBE0-D3(BJ)": 0.39, "r²SCAN-D4": 0.18, "B2GP-PLYP-D3(BJ)": 0.14}, {"member": "Ti(iPr)(OMe)3 (X = iPr, isopropyl)", "ωB97M-V": 0.42, "PBE0-D3(BJ)": 0.26, "r²SCAN-D4": -0.01, "B2GP-PLYP-D3(BJ)": 0.08}, {"member": "Ti(tBu)(OMe)3 (X = tBu, tert-butyl)", "ωB97M-V": 0.44, "PBE0-D3(BJ)": 0.28, "r²SCAN-D4": 0.01, "B2GP-PLYP-D3(BJ)": 0.09}, {"member": "Ti(CF3)(OMe)3 (X = CF3, trifluoromethyl)", "ωB97M-V": 1.21, "PBE0-D3(BJ)": 1.0, "r²SCAN-D4": 0.72, "B2GP-PLYP-D3(BJ)": 0.85}, {"member": "Ti(vinyl)(OMe)3 (X = vinyl, vinyl)", "ωB97M-V": 0.66, "PBE0-D3(BJ)": 0.53, "r²SCAN-D4": 0.36, "B2GP-PLYP-D3(BJ)": 0.3}, {"member": "TiPh(OMe)3 (X = Ph)", "ωB97M-V": 0.79, "PBE0-D3(BJ)": 0.65, "r²SCAN-D4": 0.48, "B2GP-PLYP-D3(BJ)": 0.42}, {"member": "Ti(SiH3)(OMe)3 (X = SiH3, silyl)", "ωB97M-V": 1.02, "PBE0-D3(BJ)": 0.87, "r²SCAN-D4": 0.65, "B2GP-PLYP-D3(BJ)": 0.61}, {"member": "Ti(SiMe3)(OMe)3 (X = SiMe3, trimethylsilyl)", "ωB97M-V": 0.73, "PBE0-D3(BJ)": 0.6, "r²SCAN-D4": 0.42, "B2GP-PLYP-D3(BJ)": 0.37}, {"member": "TiCl(OMe)3 (X = Cl)", "ωB97M-V": 1.11, "PBE0-D3(BJ)": 0.9, "r²SCAN-D4": 0.56, "B2GP-PLYP-D3(BJ)": 0.73}, {"member": "Ti(NCO)(OMe)3 (X = NCO, isocyanato)", "ωB97M-V": 1.17, "PBE0-D3(BJ)": 0.97, "r²SCAN-D4": 0.64, "B2GP-PLYP-D3(BJ)": 0.82}, {"member": "Ti(NHMe)(OMe)3 (X = NHMe, methylamido)", "ωB97M-V": 0.47, "PBE0-D3(BJ)": 0.3, "r²SCAN-D4": 0.07, "B2GP-PLYP-D3(BJ)": 0.12}, {"member": "Ti(NHtBu)(OMe)3 (X = NHtBu, tert-butylamido)", "ωB97M-V": 0.56, "PBE0-D3(BJ)": 0.38, "r²SCAN-D4": 0.1, "B2GP-PLYP-D3(BJ)": 0.2}, {"member": "Ti(OMe)4 (X = OMe, methoxo)", "ωB97M-V": 0.5, "PBE0-D3(BJ)": 0.32, "r²SCAN-D4": 0.04, "B2GP-PLYP-D3(BJ)": 0.16, "CCSD(T)": 0.23}, {"member": "Ti(OMe)3(OSiMe3) (X = OSiMe3, trimethylsiloxo)", "ωB97M-V": 0.66, "PBE0-D3(BJ)": 0.45, "r²SCAN-D4": 0.16, "B2GP-PLYP-D3(BJ)": 0.32}, {"member": "Ti(OMe)3(SMe) (X = SMe, methanethiolato)", "ωB97M-V": 1.05, "PBE0-D3(BJ)": 0.87, "r²SCAN-D4": 0.58, "B2GP-PLYP-D3(BJ)": 0.64}], "agreement": {"margin": 0.05, "all methods": {"on_each_member's_sign": {"agree": 13, "disagree": 0, "too_close_to_tell": 3}, "on_each_pair's_order": {"agree": 96, "disagree": 2, "too_close_to_tell": 22}}, "PBE0-D3(BJ) against ωB97M-V": {"on_each_member's_sign": {"agree": 16, "disagree": 0}, "on_each_pair's_order": {"agree": 105, "disagree": 0, "too_close_to_tell": 15}, "mean_difference": -0.175, "mean_absolute_difference_as_percent_of_the_mean_size": 23.2, "mean_absolute_difference_in_changes_between_members_as_percent_of_their_mean_size": 10.4}, "r²SCAN-D4 against ωB97M-V": {"on_each_member's_sign": {"agree": 13, "disagree": 0, "too_close_to_tell": 3}, "on_each_pair's_order": {"agree": 102, "disagree": 1, "too_close_to_tell": 17}, "mean_difference": -0.427, "mean_absolute_difference_as_percent_of_the_mean_size": 56.6, "mean_absolute_difference_in_changes_between_members_as_percent_of_their_mean_size": 28.3}, "B2GP-PLYP-D3(BJ) against ωB97M-V": {"on_each_member's_sign": {"agree": 16, "disagree": 0}, "on_each_pair's_order": {"agree": 103, "disagree": 0, "too_close_to_tell": 17}, "mean_difference": -0.37, "mean_absolute_difference_as_percent_of_the_mean_size": 49.1, "mean_absolute_difference_in_changes_between_members_as_percent_of_their_mean_size": 10.2}}}, {"quantity": "the peak of the total cross section for ionisation by electrons, in Å²", "methods_and_checks": ["The binary-encounter-Bethe (BEB) model, on PySCF's Hartree–Fock orbitals with its threshold moved to DFT's ionisation energy, or on G₀W₀'s levels from ωB97X-D3(BJ). Both have core potentials beyond Ne. On 1 measured peak cross section of a transition metal's compound, BEB on Hartree–Fock's levels is off by 0.30 Å² (2.0%), but that is too few to judge."], "members": [{"member": "TiCp(OMe)3 (X = Cp)", "BEB on Hartree–Fock's levels": 26.0, "BEB on G₀W₀'s levels": 30.7}, {"member": "Ti(C5Me5)(OMe)3 (X = C5Me5, pentamethylcyclopentadienyl)", "BEB on Hartree–Fock's levels": 39.4, "BEB on G₀W₀'s levels": 46.2}, {"member": "Ti(iPr)(OMe)3 (X = iPr, isopropyl)", "BEB on Hartree–Fock's levels": 24.2, "BEB on G₀W₀'s levels": 28.2}, {"member": "Ti(tBu)(OMe)3 (X = tBu, tert-butyl)", "BEB on Hartree–Fock's levels": 26.7, "BEB on G₀W₀'s levels": 31.2}, {"member": "Ti(CF3)(OMe)3 (X = CF3, trifluoromethyl)", "BEB on Hartree–Fock's levels": 19.3, "BEB on G₀W₀'s levels": 23.1}, {"member": "Ti(vinyl)(OMe)3 (X = vinyl, vinyl)", "BEB on Hartree–Fock's levels": 20.6, "BEB on G₀W₀'s levels": 24.1}, {"member": "TiPh(OMe)3 (X = Ph)", "BEB on Hartree–Fock's levels": 28.5, "BEB on G₀W₀'s levels": 33.4}, {"member": "Ti(SiH3)(OMe)3 (X = SiH3, silyl)", "BEB on Hartree–Fock's levels": 20.1, "BEB on G₀W₀'s levels": 23.3}, {"member": "Ti(SiMe3)(OMe)3 (X = SiMe3, trimethylsilyl)", "BEB on Hartree–Fock's levels": 28.3, "BEB on G₀W₀'s levels": 32.8}, {"member": "TiCl(OMe)3 (X = Cl)", "BEB on Hartree–Fock's levels": 18.7, "BEB on G₀W₀'s levels": 21.5}, {"member": "Ti(NCO)(OMe)3 (X = NCO, isocyanato)", "BEB on Hartree–Fock's levels": 19.5, "BEB on G₀W₀'s levels": 22.7}, {"member": "Ti(NHMe)(OMe)3 (X = NHMe, methylamido)", "BEB on Hartree–Fock's levels": 21.1, "BEB on G₀W₀'s levels": 24.7}, {"member": "Ti(NHtBu)(OMe)3 (X = NHtBu, tert-butylamido)", "BEB on Hartree–Fock's levels": 28.4, "BEB on G₀W₀'s levels": 33.3}, {"member": "Ti(OMe)4 (X = OMe, methoxo)", "BEB on Hartree–Fock's levels": 20.3, "BEB on G₀W₀'s levels": 23.5}, {"member": "Ti(OMe)3(OSiMe3) (X = OSiMe3, trimethylsiloxo)", "BEB on Hartree–Fock's levels": 28.7, "BEB on G₀W₀'s levels": 33.1}, {"member": "Ti(OMe)3(SMe) (X = SMe, methanethiolato)", "BEB on Hartree–Fock's levels": 22.3, "BEB on G₀W₀'s levels": 26.0}], "agreement": {"BEB on G₀W₀'s levels against BEB on Hartree–Fock's levels": {"on_each_member's_sign": {"agree": 16, "disagree": 0}, "on_each_pair's_order": {"agree": 117, "disagree": 3}, "mean_difference": 4.11, "mean_absolute_difference_as_percent_of_the_mean_size": 16.8, "mean_absolute_difference_in_changes_between_members_as_percent_of_their_mean_size": 18.1}}}, {"quantity": "the mean static electronic polarisability, in Å³", "methods_and_checks": ["ωB97M-V without its VV10 term, in PySCF, with all electrons in x2c-TZVPPall and diffuse functions. The polarisability is the electronic part alone, from the dipole in small static fields. The check that follows covers only the members that are marked as within it. On 16 measured polarisabilities (of hydrides, halides, three metallocenes and OsO4), ωB97M-V is off by a mean of 0.31 Å³ (3.6%), which passes the limit of 6% that was set beforehand, as do its trends."], "members": [{"member": "TiCp(OMe)3 (X = Cp)", "ωB97M-V": 21.0}, {"member": "Ti(C5Me5)(OMe)3 (X = C5Me5, pentamethylcyclopentadienyl)", "ωB97M-V": 30.0}, {"member": "Ti(iPr)(OMe)3 (X = iPr, isopropyl)", "ωB97M-V": 19.7}, {"member": "Ti(tBu)(OMe)3 (X = tBu, tert-butyl)", "ωB97M-V": 21.6}, {"member": "Ti(CF3)(OMe)3 (X = CF3, trifluoromethyl)", "ωB97M-V": 16.2}, {"member": "Ti(vinyl)(OMe)3 (X = vinyl, vinyl)", "ωB97M-V": 17.9}, {"member": "TiPh(OMe)3 (X = Ph)", "ωB97M-V": 24.6}, {"member": "Ti(SiH3)(OMe)3 (X = SiH3, silyl)", "ωB97M-V": 19.2}, {"member": "Ti(SiMe3)(OMe)3 (X = SiMe3, trimethylsilyl)", "ωB97M-V": 24.1}, {"member": "TiCl(OMe)3 (X = Cl)", "ωB97M-V": 15.8}, {"member": "Ti(NCO)(OMe)3 (X = NCO, isocyanato)", "ωB97M-V": 17.2}, {"member": "Ti(NHMe)(OMe)3 (X = NHMe, methylamido)", "ωB97M-V": 17.2}, {"member": "Ti(NHtBu)(OMe)3 (X = NHtBu, tert-butylamido)", "ωB97M-V": 22.5}, {"member": "Ti(OMe)4 (X = OMe, methoxo)", "ωB97M-V": 16.4}, {"member": "Ti(OMe)3(OSiMe3) (X = OSiMe3, trimethylsiloxo)", "ωB97M-V": 23.2}, {"member": "Ti(OMe)3(SMe) (X = SMe, methanethiolato)", "ωB97M-V": 19.1}]}]}